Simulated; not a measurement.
{"formula": "Ga2Sn2Bi", "space_group": "P4/mbm", "property": "relaxed structure and formation energy", "method": {"name": "r²SCAN+rVV10", "program": "dft"}, "notes": ["The values with spin–orbit coupling rest on a further run, with no atom moved. All the others leave it out.", "The hull is built from a list of measured and predicted phases of these elements, in the same method. Most of those were relaxed by a learned potential and then loosely by DFT, which in a few left the potential's cell as it was.", "Without spin–orbit coupling, which lowers free atoms of Tl, Pb, Bi and Po, the cohesive energy is too high.", "The states at the Fermi level are averaged over about 0.1 eV.", "Our list of phases has no other structure of this formula, so none was compared."], "values": {"formation_energy_eV_per_atom": 0.16, "energy_above_hull_meV_per_atom": 160, "cohesive_energy_eV_per_atom": 2.95, "band_gap_eV": 0.0, "states_at_fermi_level_per_eV_per_atom": 0.43, "unenhanced_sommerfeld_coefficient_mJ_per_K2_per_mol_of_atoms": 1.02, "density_g_per_cm3": 7.92, "volume_Å3_per_atom": 24.57, "magnetic_order": "none", "formation_energy_with_spin_orbit_eV_per_atom": 0.156, "band_gap_with_spin_orbit_eV": 0.0, "states_at_fermi_level_with_spin_orbit_per_eV_per_atom": 0.41, "dimensions_of_bonding": 3, "is_polar": false, "nearest_neighbours_Å": {"Ga–Sn": 3.01, "Sn–Bi": 3.25}, "neighbours": {"Ga": "6 Sn (2 at 3.01 and 4 at 3.03 Å) and 3 Ga (2 at 3.29 and 1 at 3.31 Å)", "Sn": "6 Ga (2 at 3.01 and 4 at 3.03 Å), 2 Bi at 3.25 Å and 2 Sn at 3.29 Å", "Bi": "4 Sn at 3.25 Å and 2 Bi at 3.29 Å"}, "shortest_distances_of_other_pairs_Å": {"Ga–Bi": 3.74}, "lowest_mixture_of_other_formulas": [{"formula": "Ga", "share_of_atoms": 0.4}, {"formula": "Sn", "share_of_atoms": 0.4}, {"formula": "Bi", "share_of_atoms": 0.2}], "energy_above_that_mixture_meV_per_atom": 160}, "structure": {"cell": {"a": 8.646, "c": 3.286}, "sites": [["Ga", "4g", 0.1353, 0.6353, 0], ["Sn", "4h", 0.3413, 0.8413, 0.5], ["Bi", "2b", 0, 0, 0.5]], "relaxed_in": "r²SCAN+rVV10", "before_relaxation": {"source": "a calculated one from the Alexandria database", "space_group": "P4/mbm", "cell": {"a": 8.778, "c": 3.328}, "sites": [["Ga", "4g", 0.1385, 0.6385, 0], ["Sn", "4h", 0.3438, 0.8438, 0.5], ["Bi", "2b", 0, 0, 0.5]]}}, "notes_on_the_results": {"notes": ["DFT reaches this structure both by itself and after a learned potential has taken the relaxation's first steps. No distortion of lower symmetry was looked for, except any that an order of spins or orbitals brings, so the crystal may be unstable against one.", "The formation energy is relative to α-Ga, grey Sn and rhombohedral Bi.", "No lower state came from starting with parallel or opposed spins."], "on_the_method": {"known_error": "On compounds with a large volume per atom in our tests, it missed measured formation enthalpies by 0.06 eV per atom and volumes by 1.7% on average. Its competing phases and elements may have used any of our builds. Put on one zero, their energies agreed within 0.13 meV per atom in nine of ten, but about one magnetic run in fifty ended in another state."}}, "run_times": {"relaxation_and_ground_state": ["The learned potential PET-MAD, first guess at the structure, which DFT may not use (10 atoms): 12 s on 4 vCPUs (Intel Xeon).", "r²SCAN+rVV10 single point, 9 runs (10 atoms): from 10 s (126 k-points, light settings) to 19 s (63 k-points, spin-polarised) on 4 vCPUs (AMD EPYC), summing to 2.1 min.", "r²SCAN+rVV10 single point, 3 runs (20 atoms, spin-polarised, light settings): from 11 s to 15 s (both of those: 72 k-points) on 16 vCPUs (AMD EPYC), summing to 39 s.", "r²SCAN+rVV10 relaxation, 3 runs (10 atoms): from 10 s (144 k-points, 6 steps) to 18 s (352 k-points, 7 steps) on 16 vCPUs (AMD EPYC), summing to 39 s.", "r²SCAN+rVV10 relaxation (10 atoms, 72 k-points, 4 steps): 17 s on 4 vCPUs (AMD EPYC).", "r²SCAN+rVV10 single point with band energies (10 atoms, 192 k-points, bands at 118 k-points): 10 s on 16 vCPUs (AMD EPYC).", "r²SCAN+rVV10 single point with density of states (10 atoms, 108 k-points, 864-point k-mesh for the density of states): 9 s on 16 vCPUs (AMD EPYC).", "r²SCAN+rVV10+SOC single point with density of states (10 atoms, 108 k-points, 864-point k-mesh for the density of states): 28 s on 16 vCPUs (AMD EPYC).", "Together these used 44 vCPU-minutes."]}}